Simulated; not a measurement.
{"formula": "VOF3", "space_group": "P2_1/c", "property": "point defect", "of": {"defect": "W on V's site"}, "method": {"name": "r²SCAN+rVV10 supercell at one k-point, searched from several starting structures in PBEsol, corrected for its size, and set against HSE06's band edges", "program": "VASP 6.6.1, with our DFT code for the band edges and the permittivity, and pydefect 0.10.1 for the correction", "known_error": "Twenty donors' levels were 0.15 eV from measured ones on average, but the seven deeper than 0.1 eV were 0.4 off and the worst 1.4; formation energies were 0.5 eV off for Schottky and Frenkel pairs, nearly all in halides, and a like calculation of neutral oxygen vacancies was 0.8 eV off."}, "notes": ["Charges from +1 to −1 were calculated, in a supercell of 80 atoms whose images lie 10.7 Å apart. There, at one mean-value k-point, away from Γ, VASP relaxed ten defect structures with PBEsol, and then, with r²SCAN+rVV10, the best at each charge that the defect held. A relaxation stops, often at its first step in the second functional, once it is predicted to gain under 4 meV more in the first or 8 meV in the second, and that gain is counted. One that runs out of steps may have up to 50 meV left. The size correction (after Kumagai and Oba) uses a static permittivity of 3.7 to 6.4 by axis.", "Only the nearest neighbours are listed, so longer bonds may be left out.", "Spin–orbit coupling is left out, though it is strong in the 5d shell of W, so any level or spin that involves that shell is less sure.", "The remaining notes are on the crystal's structure and ground state.", "In our tests on thirteen oxides of pentavalent V, the gap in r²SCAN was from 13% narrower than the measured one to 30% wider, and more often wider."], "caution": "Some of these results are doubtful; see the notes after them.", "values": {"stable_charges": null, "transition_levels": null, "formation_energy_with_fermi_level_at_valence_band_top_eV": null, "formation_energy_with_fermi_level_in_mid_gap_eV": null}, "structure": {"cell": {"a": 5.483, "b": 4.991, "c": 9.255, "beta": 91.19}, "sites": [["V", "4e", 0.1746, 0.0836, 0.3758], ["O", "4e", 0.3029, 0.1664, 0.9406], ["F", "4e", 0.0478, 0.2066, 0.2102], ["F", "4e", 0.1537, 0.6365, 0.0458], ["F", "4e", 0.4105, 0.6105, 0.8146]], "relaxed_in": "r²SCAN+rVV10", "starting_structure": "a measured one from the Crystallography Open Database"}, "ground_state": {"method": "r²SCAN+rVV10", "program": "our DFT code", "energy_above_hull_meV_per_atom": 0, "magnetic_order": "none"}, "notes_on_the_results": {"notes": ["The band edges are HSE06's, by our DFT code, 5.4 eV apart. Aligned by the mean electrostatic potential, HSE06's valence-band top lies 0.89 eV below r²SCAN+rVV10's, and its conduction-band bottom 0.77 eV above r²SCAN+rVV10's, whose gap is 3.74 eV with the supercell's settings. Unless it is said below, a deep level stays put while those edges move, so its depth changes by that edge's shift.", "The defect's levels aren't settled, since at a charge of −1 a run didn't finish or didn't settle.", "The study goes on without counting those runs of the defect, so none of the numbers below is settled. As the Fermi level rises through the gap, the defect's charge goes from +1 to 0. (+1/0) lies 4.04 eV above the valence-band top and 1.36 eV below the conduction-band bottom. A missing state could only deepen the donor level.", "At a charge of +1, it has 1 O at 1.66 Å and 4 F at 1.81 to 1.99 Å, where V had 1 O at 1.55 Å and 4 F at 1.72 to 1.97 Å. At a charge of 0, with one unpaired electron and 51% of the atoms' spin on two V, it has 1 O at 1.66 Å and 4 F at 1.83 to 1.98 Å, where V had 1 O at 1.55 Å and 4 F at 1.72 to 1.97 Å.", "Formation energy, not settled: 0.34 eV with the Fermi level in mid-gap (−2.36 eV at the valence-band top and 1.68 eV at the conduction-band bottom), with chemical potentials, counted from the elements at 0 K, of −6.80 eV for W and −6.64 eV for V, in equilibrium with solid VF₄, solid WF₆ from the Materials Project and solid VOF₂ from our own calculations. By these energies the crystal can't form from F₂ and O₂ at 1000 K and 1 bar (−1.09 eV for F and −1.10 eV for O), so the growth that needs the least of those gases is taken, whether or not it is the best. Where the energy is below zero, the defect would form until it had moved the Fermi level.", "At a charge of 0 the defect can capture a hole from the valence-band top, which frees 4.04 eV. Its luminescence isn't settled, since its levels aren't, so these numbers are only for information. The atoms then move, by 1.0 amu^½ Å in mass-weighted distance, and give 0.37 eV to phonons, so the emission peaks at 3.67 eV. Of that relaxation, 0.26 eV is the correction for the cell's size, mostly for the ions' polarisation beyond it. The motion and its forces are only those within the cell. By the forces that set off that motion, the phonons' mean energy is 76 meV, and so the Huang–Rhys factor is 4.8. That makes the band 0.39 eV wide at half its height in the cold, and 0.41 eV at 300 K. The two states' parabolas cross 9.2 eV up, which is the classical barrier to capture without light. Any error in HSE06's gap passes into these energies.", "At a charge of −1 at least one starting structure didn't settle, or rearranged the whole cell, and is left out. Where W has a partly filled d or f shell, its levels are less sure, since r²SCAN misplaces such a shell. At a charge of −1 the extra electrons spread widely from each of the search's usual starting structures that settled in PBEsol, whose conduction band lies too low. A DX centre isn't ruled out."]}, "run_times": {"this_property": ["Our DFT code, r²SCAN single point (20 atoms, 36 k-points): 10 s on 4 vCPUs (AMD EPYC).", "Our DFT code, r²SCAN single point (20 atoms, 150 k-points): 8 s on 16 vCPUs (AMD EPYC).", "Our DFT code, r²SCAN single point with band energies, 2 runs (20 atoms, 36 k-points): 7 s (bands at 46 k-points) and 9 s (bands at 93 k-points) on 16 vCPUs (AMD EPYC).", "Our DFT code, r²SCAN single point with band energies (20 atoms, 72 k-points, bands at 4 k-points): 16 s on 4 vCPUs (AMD EPYC).", "Our DFT code, HSE06 single point with band energies (20 atoms, 24 k-points, bands at 5 k-points): 71 s on 16 vCPUs (AMD EPYC).", "Our DFT code, r²SCAN DFPT Γ-point phonons, permittivity and Born charges with their ground state (20 atoms, 36 k-points, further k-points of its own for the field's response): 46 s on 16 vCPUs (AMD EPYC).", "pydefect, finite-size charge corrections, 9 runs: 2 to 3 s each on 4 vCPUs (AMD EPYC), summing to 23 s.", "Its runs, timed or not, include those on the perfect crystal, and any on an element, but not those behind its hull of competing phases."]}}